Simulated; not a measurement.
{"formula": "Sr2GaSi3", "space_group": "Fmmm", "property": "electric field gradients and quadrupole couplings", "method": {"name": "r²SCAN", "program": "dft", "known_error": "In our tests on 74 crystals, 83 quadrupole couplings of various elements lay typically 10% from the measured ones, and within 25% four times in five, though small ones can be far off."}, "notes": ["The gradients are for atoms at rest. Vzz is the tensor's principal value of largest size. A coupling is the size of eQVzz/h, for the isotope's tabulated quadrupole moment Q (Stone, IAEA, INDC(NDS)-0833, 2021). A site's number counts its element's sites in the structure's order."], "caution": "Some of these results are doubtful; see the notes after them.", "structure": {"cell": {"a": 8.243, "b": 9.431, "c": 14.284}, "sites": [["Sr", "8f", 0.25, 0.25, 0.25], ["Sr", "8h", 0, 0.2476, 0], ["Ga", "8i", 0, 0, 0.3335], ["Si", "8i", 0, 0, 0.1649], ["Si", "16n", 0.2474, 0, 0.0824]], "relaxed_in": "r²SCAN", "starting_structure": "a calculated one from the Alexandria database"}, "values": {"sites": {"Sr1": {"Vzz_1e21_V_per_m2": 1.26, "asymmetry": 0.8, "isotope": "87Sr", "quadrupole_coupling_size_MHz": 9.29, "highest_NQR_line_MHz": 1.47}, "Sr2": {"Vzz_1e21_V_per_m2": -0.87, "asymmetry": 0.56, "isotope": "87Sr", "quadrupole_coupling_size_MHz": 6.41, "highest_NQR_line_MHz": 1.04}, "Ga": {"Vzz_1e21_V_per_m2": -1.31, "asymmetry": 0.1, "Vzz_axis": "along b", "isotope": "69Ga", "quadrupole_coupling_size_MHz": 5.42, "highest_NQR_line_MHz": 2.71}, "Si1": {"Vzz_1e21_V_per_m2": -2.3, "asymmetry": 0.34}, "Si2": {"Vzz_1e21_V_per_m2": -2.53, "asymmetry": 0.32}}}, "ground_state": {"method": "r²SCAN", "program": "dft", "energy_above_hull_meV_per_atom": 30, "magnetic_order": "none"}, "notes_on_the_results": {"notes": ["At Ga, a coarser mesh of k-points changes the gradient by 5%.", "By Löwdin's projections, Ga's p orbital along the axis of Vzz holds 0.91 electrons, and the two across it 0.73 each on average. These counts move charge from anions to cations, so they compare only between sites with like neighbours, and to about 0.03 electron. In our tests an imbalance of under 0.2 electron followed the gradient poorly.", "At Sr1, Sr2, Si1 and Si2, a coarser mesh of k-points may change the gradient by up to a quarter, or by 0.04 × 10²¹ V/m² where it is small."]}, "run_times": {"this_property": ["r²SCAN single point with electric field gradients, 2 runs (12 atoms): 8 s (360 k-points) and 12 s (720 k-points) on 16 vCPUs.", "r²SCAN single point (12 atoms, 360 k-points): 10 s on 16 vCPUs (AMD EPYC).", "Together these used 8.0 vCPU-minutes."]}}